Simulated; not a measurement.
{"formula": "Na2YCuF8", "space_group": "P-1", "property": "orbital make-up of the electronic states", "method": {"name": "r²SCAN, with Löwdin's projections of the states", "program": "our DFT code", "known_error": "In our tests on 61 crystals, our DFT code and VASP agreed within 0.05 eV on a centre and 1 point on a share nine times in ten, but another choice of orbitals often changes a share by 10 to 60% of itself, and typically moves a centre by 0.1 eV, or by 0.3 for an early metal's d and 0.7 for a metal's p."}, "notes": ["Our DFT code projects the states on free atoms' orbitals, made orthogonal by Löwdin's method, and our own script averages over energy, so counts and shares are approximate.", "A shell's centre is the mean energy of the middle 80% of its filled states, over all its element's atoms, and its marks are the means around their 10% and 90% points. Its count includes its share of the bonds, so a formally empty shell has one too.", "What a shell has below the lowest energy that is counted, as in the 2s bands of N, O and F, is left out, so its count can be short.", "Energies are from the valence-band top, and states are counted down to −12 eV. A shell may have gaps between its marks, so its centre is a mean and needn't be a level. Weight in a distant band can pull a mark far out, and the centre too.", "The shares of the highest filled and the lowest empty state are means over any states that are degenerate with them. Those within 0.3 eV can differ, since a flatter band nearby can outweigh that state.", "The rest of the states lies in shells that aren't named, such as most elements' outer s, or in no orbital, as between the atoms. Most metals' empty p shells aren't projected on, so their neighbours' counts and shares take in part of that weight.", "The d shell of Y is wide enough to take in part of the neighbours' states, so its weight in the filled states can be too high.", "The remaining notes are on the crystal's structure and ground state.", "In our tests on oxides and fluorides of Cu or Ag that is beyond divalent, the gap in r²SCAN was typically 45 to 65% narrower than HSE06's, which may itself be too wide."], "structure": {"cell": {"a": 3.562, "b": 4.934, "c": 9.408, "alpha": 93.9, "beta": 90.05, "gamma": 92.09}, "sites": [["Na", "2i", 0.498, 0.4761, 0.7265], ["Y", "1a", 0, 0, 0], ["Cu", "1b", 0, 0, 0.5], ["F", "2i", 0.0083, 0.6766, 0.837], ["F", "2i", 0.025, 0.82, 0.3338], ["F", "2i", 0.3598, 0.2327, 0.4533], ["F", "2i", 0.4932, 0.8133, 0.0936]], "relaxed_in": "r²SCAN", "starting_structure": "a calculated one from the Alexandria database"}, "values": {"filled_shells": {"Y 4d": {"electrons_per_atom": 0.9, "centre_eV": -2.01, "lower_mark_eV": -2.8, "upper_mark_eV": -0.8}, "Cu 3d": {"electrons_per_atom": 8.8, "centre_eV": -2.21, "lower_mark_eV": -4.7, "upper_mark_eV": -0.2}, "F 2p": {"electrons_per_atom": 5.6, "centre_eV": -1.61, "lower_mark_eV": -3.7, "upper_mark_eV": -0.4}}, "shares_within_0.3_eV_of_the_valence_band_top_percent": {"F 2p": 66, "Cu 3d": 32, "the rest": 1}, "shares_within_0.3_eV_of_the_conduction_band_bottom_percent": {"F 2p": 50, "Cu 3d": 47, "the rest": 3}, "shares_of_the_highest_filled_state_percent": {"F 2p": 52, "Cu 3d": 46, "the rest": 2}, "shares_of_the_lowest_empty_state_percent": {"F 2p": 49, "Cu 3d": 47, "the rest": 3}}, "ground_state": {"method": "r²SCAN", "program": "our DFT code", "energy_above_hull_meV_per_atom": 91, "magnetic_order": "none"}, "run_times": {"this_property": ["Our DFT code, r²SCAN single point with density of states (12 atoms, 105 k-points, 1,056-point k-mesh for the density of states): 45 s on 16 vCPUs (Intel Xeon)."]}}